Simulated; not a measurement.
{"formula": "Nb2MnRu", "space_group": "P4/mmm", "property": "Bader charges", "method": {"name": "r²SCAN, with Bader's analysis of the density", "program": "our DFT code", "known_error": "In our tests on over 100 crystals, our DFT code's and VASP's mean charges of an element differed by 0.01 e in the median, and by about 0.3 e at most, in perchlorates, where our DFT code's match a calculation with all the electrons."}, "notes": ["A Bader charge is not an oxidation state: in a salt it's usually smaller, and in an alloy it also counts how the atoms share the space.", "Our own script averages the atoms' charges, and gives any maximum of the density on a bond between two like atoms of a non-metal or metalloid to those atoms.", "Electrons between the atoms, as in an electride, count as an atom's unless the density has a maximum there."], "structure": {"cell": {"a": 3.093, "c": 6.259}, "sites": [["Nb", "2g", 0, 0, 0.2373], ["Mn", "1c", 0.5, 0.5, 0], ["Ru", "1d", 0.5, 0.5, 0.5]], "relaxed_in": "r²SCAN", "starting_structure": "a calculated one from the Alexandria database"}, "values": {"mean_charges_e": {"Nb": 0.92, "Mn": -0.63, "Ru": -1.21}, "mean_basin_volumes_Å3": {"Nb": 13.8, "Mn": 13.9, "Ru": 18.4}}, "ground_state": {"method": "r²SCAN", "program": "our DFT code", "energy_above_hull_meV_per_atom": 88, "magnetic_order": "none"}, "run_times": {"this_property": ["Our DFT code, r²SCAN single point with Bader charges (4 atoms, 3,388 k-points): 20 s on 4 vCPUs (Intel Xeon)."]}}